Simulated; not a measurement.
{"formula": "LiMnTiF6", "space_group": "P321", "property": "dielectric response", "method": {"name": "r²SCAN+U (U = 1.7 eV on Mn and 1.4 eV on Ti) finite displacements for the vibrations and the Born charges, by forces and Berry phases, and HSE06 perturbation theory for the electronic permittivity, at 0 K, in its magnetic order", "program": "dft", "known_error": "In our tests of this method on magnetic insulators in which HSE06 gave a value, most of them with a U, the electronic permittivity was typically 5% from the measured one (12 crystals, whose mean errors reached 10%), and the static one typically 7% (15, many measured at room temperature, whose mean errors reached 21%)."}, "notes": ["Perturbation theory here doesn't take r²SCAN with spin, so the electronic permittivity is HSE06's, on the same structure.", "The indices and the reflectance, at normal incidence, hold well below the gap and above the vibrations, and the polarisability is by Clausius and Mossotti's relation. A single permittivity is a mean over directions, and the single index and the reflectance follow from the mean electronic permittivity. The principal indices are listed lowest first, and the birefringence is their spread.", "Tensors have x along a and y in the plane of a and b, and a Born tensor is that of the atom at its site's listed position, with a row for each direction of the field. An element's sites are numbered in the structure's order.", "The listed frequencies are harmonic, at Γ and transverse, with each degenerate set given once, and a negative one is imaginary. Stability away from Γ wasn't calculated.", "The remaining notes are on the crystal's structure and ground state.", "In our tests on five chlorides and bromides, the gap in r²SCAN with a U was up to 1.5 eV too narrow. We have tested no fluoride, whose gap may be several eV too narrow.", "r²SCAN+U can choose the wrong magnetic order, or give one to a crystal that really has none."], "caution": "Some of these results are doubtful; see the notes after them.", "values": {"static_permittivity": null, "electronic_permittivity": 2.31, "ionic_permittivity": null, "refractive_index": 1.52, "principal_refractive_indices": [1.52, 1.52, 1.522], "birefringence": 0.002, "reflectance_below_the_gap": 0.043, "electronic_polarisability_Å3_per_formula_unit": 7.55, "static_permittivity_tensor": null, "electronic_permittivity_tensor": [[2.31, 0, 0], [0, 2.31, 0], [0, 0, 2.32]], "born_charges_e": [{"site": "Li1", "mean": 1.15, "tensor": [[1.14, 0, 0], [0, 1.14, 0], [0, 0, 1.18]]}, {"site": "Li2", "mean": 1.08, "tensor": [[1.15, 0, 0], [0, 1.15, 0], [0, 0, 0.92]]}, {"site": "Mn", "mean": 2.47, "tensor": [[2.49, 0, 0], [0, 2.33, -0.02], [0, -0.04, 2.58]]}, {"site": "Ti", "mean": 3.49, "tensor": [[3.46, 0, 0], [0, 3.51, -0.27], [0, -0.26, 3.51]]}, {"site": "F1", "mean": -1.14, "tensor": [[-0.94, 0.26, 0.3], [0.16, -1.38, -0.45], [0.24, -0.43, -1.11]]}, {"site": "F2", "mean": -1.23, "tensor": [[-1.48, 0.15, -0.68], [0.1, -0.92, 0.13], [-0.64, 0.15, -1.28]]}, {"site": "F3", "mean": -1.16, "tensor": [[-1.38, -0.22, 0.5], [-0.19, -0.94, 0.03], [0.5, 0.07, -1.16]]}], "infrared_active_frequencies_cm-1": [-23, 95, 107, 111, 124, 125, 129, 146, 153, 164, 185, 187, 199, 200, 218, 221, 222, 238, 248, 257, 273, 274, 280, 285, 285, 316, 317, 328, 336, 376, 386, 390, 393, 428, 445, 467, 472, 507, 548, 574], "permittivity_that_each_adds": null, "other_optical_frequencies_cm-1": [113, 122, 198, 227, 274, 279, 285, 324, 362, 406, 514, 540], "highest_polar_longitudinal_frequency_cm-1": 629}, "structure": {"cell": {"a": 8.721, "c": 4.733}, "sites": [["Li", "1a", 0, 0, 0], ["Li", "2d", "1/3", "2/3", 0.4964], ["Mn", "3e", 0.641, 0, 0], ["Ti", "3f", 0.3099, 0, 0.5], ["F", "6g", 0.1114, 0.5298, 0.7314], ["F", "6g", 0.1114, 0.2223, 0.7654], ["F", "6g", 0.2256, 0.4404, 0.2782]], "relaxed_in": "r²SCAN+U (U = 1.7 eV on Mn and 1.4 eV on Ti)", "starting_structure": "a calculated one from the Materials Project"}, "ground_state": {"method": "r²SCAN+U", "program": "dft", "energy_above_hull_meV_per_atom": 0, "magnetic_order": "ferrimagnetic", "kind_of_order_is_decided_in_this_method": false}, "notes_on_the_results": {"notes": ["The static permittivity is too unsure to count as a result. A polar vibration, at 23i cm⁻¹, is too near zero to tell whether the crystal would distort, since for such a vibration a real frequency under 33 cm⁻¹ can't be told from an imaginary one. From the electrons and the real vibrations alone, the static permittivity would be 8.59 in the plane of a and b and 7.46 along c, with a mean of 8.21. That leaves out a polar vibration that came out imaginary or at zero, so a real crystal's value may be far higher for a field along that vibration's dipole.", "The lowest optical vibration's kinetic energy is 85% F, and the highest one's 52% F, 33% Ti and 15% Li.", "By site, the lowest vibration's kinetic energy is 44% F2, 24% F1 and 17% F3.", "For comparison, the crystal was relaxed again and calculated wholly in PBEsol, with a U of 3.9 eV on Mn and 4 eV on Ti. Its volume there is 1.1% larger. Its gap on the k-mesh is then 3.23 eV. That gives a mean electronic permittivity of 2.47 and a static one of 11.9, with the lowest vibration at 67 cm⁻¹. That relaxation, and any run in PBEsol with phonons or Berry phases, count in this record's times, but not in its values.", "The remaining notes are on the crystal's structure and ground state.", "The magnetic order is undecided, since the lowest states are too close to rank with confidence."]}, "run_times": {"this_property": ["r²SCAN+U finite-difference Γ-point phonons with their ground state (27 atoms, 45 k-points, spin-polarised): 18 min on 16 vCPUs (Intel Xeon).", "r²SCAN+U single point with Berry-phase polarisation, 28 runs (27 atoms, 96 k-points, spin-polarised): 21 s to 1.8 min each on 16 vCPUs, summing to 32 min.", "HSE06 single point (27 atoms, 16 k-points, spin-polarised): 3.0 min on 16 vCPUs (Intel Xeon).", "HSE06 DFPT permittivity and Born charges with their ground state (27 atoms, 16 k-points, further k-points of its own for the field's response, spin-polarised): 12 min on 32 vCPUs (Intel Xeon).", "PBEsol+U single point, 2 runs (27 atoms, 36 k-points, spin-polarised): 18 to 29 s each on 4 vCPUs (AMD EPYC).", "PBEsol+U single point (27 atoms, 180 k-points, spin-polarised): 25 s on 16 vCPUs (AMD EPYC).", "PBEsol+U search for the lowest filling of the orbitals (27 atoms, 9 k-points, spin-polarised, light settings): 75 s on 4 vCPUs (AMD EPYC).", "PBEsol+U relaxation (27 atoms, 36 k-points, spin-polarised, 5 steps): 18 s on 16 vCPUs (AMD EPYC).", "PBEsol+U single point with band energies, 2 runs (27 atoms, 180 k-points, spin-polarised): 37 s (bands at 37 k-points) and 41 s (bands at 57 k-points) on 16 vCPUs (AMD EPYC).", "PBEsol+U DFPT Γ-point phonons, permittivity and Born charges with their ground state (27 atoms, 36 k-points, spin-polarised): 58 min on 16 vCPUs (Intel Xeon).", "Together these used 37 vCPU-hours."]}}